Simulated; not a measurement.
{"formula": "Si3N4", "space_group": "P6_3/m", "property": "point defect", "of": {"defect": "Pt on Si's site"}, "method": {"name": "HSE06 supercell at one k-point, with the atoms relaxed from where r²SCAN left them after a search in PBEsol, and corrected for its size, with r²SCAN's changes of energy in a larger supercell of 168 atoms", "program": "VASP 6.6.1, with our DFT code for the band gap and the permittivities, and pydefect 0.10.1 for the correction", "known_error": "Twelve levels of V to Ni in five semiconductors, none an oxide or halide, lay 0.2 eV too near the valence band on average and up to 0.75; those tests had no larger supercell, no relaxation in the hybrid and no 4d or 5d guest. This method failed a later check on impurities of many sorts, though it would have passed without the cases in Ge. It missed 11 of 52 measured levels, and we allowed at most a fifth. With each missed one put at a band edge, it was off by 17% of the gap on average, and a guess of mid-gap by 24%. That leaves out 54 more, which it hadn't settled or hadn't been run for. Of the 33 in hosts other than Ge it missed 2, and was off by 9%, against that guess's 24%."}, "notes": ["Where Pt has a partly filled d or f shell, its levels are less sure, since its starting structures and spins come from semilocal functionals, and a hybrid too can misplace such a shell.", "Each charge's spin was chosen at a k-point that splits degenerate levels, and in PBEsol unless another came close there, so a higher one may be the true one. An electron that might trap itself beside it wasn't sought. Only the nearest neighbours are listed, so longer bonds may be left out.", "Spin–orbit coupling is left out, though it is strong in the 5d shell of Pt, so any level or spin that involves that shell is less sure.", "The remaining notes are on the crystal's structure and ground state.", "The gap in r²SCAN is typically 20 to 30% too narrow, by our tests."], "caution": "Some of these results are doubtful; see the notes after them.", "values": {"host_band_gap_eV": 5.77, "stable_charges": [1, 0, -1, -2, -3, -4], "transition_levels": [{"charges": "+1/0", "above_valence_band_eV": 0.84, "below_conduction_band_eV": 4.93}, {"charges": "0/-1", "above_valence_band_eV": 2.09, "below_conduction_band_eV": 3.68}, {"charges": "-1/-2", "above_valence_band_eV": 3.27, "below_conduction_band_eV": 2.5}, {"charges": "-2/-3", "above_valence_band_eV": 3.64, "below_conduction_band_eV": 2.13}, {"charges": "-3/-4", "above_valence_band_eV": 4.41, "below_conduction_band_eV": 1.36}], "capture_of_a_carrier": {"charge_before": -2, "captures": "hole", "zero_phonon_line_eV": 3.27, "relaxation_energy_eV": 0.9, "mean_phonon_energy_meV": 72, "huang_rhys_factor": 12.4, "classical_barrier_to_nonradiative_capture_eV": 1.57, "emission_peak_if_radiative_eV": 2.37, "emission_width_at_300_K_eV": 0.64}}, "structure": {"cell": {"a": 7.606, "c": 2.906}, "sites": [["Si", "6h", 0.1755, 0.4061, 0.25], ["N", "2c", "1/3", "2/3", 0.25], ["N", "6h", 0.3303, 0.2991, 0.25]], "relaxed_in": "r²SCAN", "starting_structure": "a measured one from the Crystallography Open Database"}, "ground_state": {"method": "r²SCAN", "program": "our DFT code", "energy_above_hull_meV_per_atom": 0, "magnetic_order": "none"}, "notes_on_the_results": {"notes": ["Charges from +2 to −4 were calculated, in a supercell of 84 atoms whose images lie 9.6 Å apart. There, at one mean-value k-point, away from Γ, VASP relaxed 34 defect structures with PBEsol, and then, with r²SCAN, the best at each charge that the defect held. A relaxation stops, often at its first step in the second functional, once it is predicted to gain under 4 meV more in the first or 8 meV in the second, and that gain is counted. One that runs out of steps may have up to 50 meV left. The size correction (after Kumagai and Oba) uses a static permittivity of 7.7.", "VASP then relaxed the perfect cell and seven of the defect's structures in HSE06, on the same lattice. The perfect cell's atoms hardly moved. The valence-band top is the perfect cell's highest level, moved by r²SCAN's step from its k-point to the true top, and the gap of 5.8 eV is HSE06's by our DFT code.", "With r²SCAN, VASP also relaxed the states that are stable or nearly so in a larger supercell, of 168 atoms whose images lie 13.2 Å apart, and corrected them likewise. That changed their energies by −0.02 eV at +2, +0.01 eV at +1, +0.02 eV at 0, +0.01 eV at −1, +0.02 eV at −2, +0.03 eV at −3 and +0.07 eV at −4. HSE06 wasn't run in that cell, and its energies at those charges are given the same changes.", "As the Fermi level rises through the gap, the defect's charge goes from +1 to 0, then −1, then −2, then −3, then −4. (+1/0) lies 0.84 eV above the valence-band top and 4.93 eV below the conduction-band bottom. (0/−1) lies 2.09 eV above the valence-band top and 3.68 eV below the conduction-band bottom. (−1/−2) lies 3.27 eV above the valence-band top and 2.50 eV below the conduction-band bottom. (−2/−3) lies 3.64 eV above the valence-band top and 2.13 eV below the conduction-band bottom. (−3/−4) lies 4.41 eV above the valence-band top and 1.36 eV below the conduction-band bottom.", "Counting from the valence-band top, the study from r²SCAN's energies, in the same gap, has (+2/+1) at 0.20 eV; (+1/0) at 1.15 eV; (0/−1) at 2.28 eV; (−1/−2) at 3.40 eV; (−2/−3) at 3.61 eV; (−3/−4) at 4.37 eV.", "At a charge of 0, it has 4 N at 1.87 to 2.05 Å, where Si had 4 N at 1.73 Å, and lies 0.4 Å off the site. At a charge of −1, with one unpaired electron and 64% of the atoms' spin on one Pt, it has 4 N at 1.96 to 2.12 Å, where Si had 4 N at 1.73 Å, and lies 0.4 Å off the site. At a charge of +1, with one unpaired electron and 49% of the atoms' spin on one Pt, it has 4 N at 1.85 to 2.00 Å, where Si had 4 N at 1.73 Å, and lies 0.3 Å off the site. At a charge of −2, it has 4 N at 1.98 to 2.28 Å, where Si had 4 N at 1.73 Å, and lies 0.4 Å off the site. At a charge of −3, with one unpaired electron and 69% of the atoms' spin on one Pt, it has 4 N at 2.00 to 2.27 Å and 1 Si at 2.31 Å, where Si had 4 N at 1.73 Å, and lies 0.5 Å off the site, and one N atom has moved 0.9 Å away from the defect's site.", "The defect's own relaxation in HSE06 gained 0.05 eV at +2, 0.03 eV at +1, 0.03 eV at 0, 0.03 eV at −1, 0.04 eV at −2, 0.04 eV at −3 and 0.03 eV at −4.", "At a charge of −2 the defect can capture a hole from the valence-band top, which frees 3.27 eV. The atoms then move, by 3.5 amu^½ Å in mass-weighted distance, and give 0.90 eV to phonons, so the emission peaks at 2.37 eV. Of that relaxation, 0.22 eV is the correction for the cell's size, mostly for the ions' polarisation beyond it. The motion and its forces are only those within the cell. By the forces that set off that motion, the phonons' mean energy is 72 meV, and so the Huang–Rhys factor is 12. That makes the band 0.60 eV wide at half its height in the cold, and 0.64 eV at 300 K. The two states' parabolas cross 1.6 eV up, which is the classical barrier to capture without light. Any error in HSE06's gap passes into these energies. Stiff modes rule the phonons' mean energy, so the Huang–Rhys factor is a lower bound. This isn't the light of a transition within Pt's own d or f shells, which wasn't calculated. In our one test, HSE06 put the emission of C in GaN 0.6 eV too low.", "HSE06 often makes so wide a gap too narrow, by a few tenths of an eV or, in the widest, by over 2 eV, so levels may lie further from one edge or both than is given, and one just inside the true gap may be missed.", "The functionals r²SCAN, HSE06 and DD-RSH-CAM agree that this defect can turn positive (a donor level) or negative (an acceptor level), but not on its charges: in r²SCAN and DD-RSH-CAM it is stable at a charge of +2, +1, 0, −1, −2, −3 and −4; in HSE06 at +1, 0, −1, −2, −3 and −4. A level counts here however deep it is, and needn't dope the crystal. Of the levels that can be compared, (+1/0) differs most: r²SCAN, HSE06 and DD-RSH-CAM put it 20%, 15% and 20% of the way up their gaps, and differ by 5% of the gap. These results aren't independent: each hybrid starts from r²SCAN's structures and spins and tries no other charge, and r²SCAN takes HSE06's band edges.", "Across a series of dopants on Si's site in this crystal, r²SCAN, HSE06 and DD-RSH-CAM mostly agree on the trend of the levels that all three give as values. Among 17 dopants, 121 pairs of those levels have the same charges and lie at least 5% of the gap apart in some functional, and all three put 120 of these pairs in the same order. That leaves out any level that one of them doesn't settle, on which they may agree less. On whether a dopant can turn positive, negative, both or neither anywhere in the gap, they agree for 11 of the 12 whose stable charges all three give."]}, "run_times": {"this_property": ["Our DFT code, r²SCAN single point (14 atoms, 72 k-points): 5 s on 4 vCPUs (AMD EPYC).", "Our DFT code, HSE06 single point with band energies (14 atoms, 63 k-points, bands at 6 k-points): 34 s on 16 vCPUs (AMD EPYC).", "Our DFT code, r²SCAN single point with band energies (14 atoms, 160 k-points, bands at 4 k-points): 6 s on 4 vCPUs (AMD EPYC).", "Our DFT code, r²SCAN DFPT Γ-point phonons, permittivity and Born charges with their ground state (14 atoms, 72 k-points, further k-points of its own for the field's response): 18 s on 16 vCPUs (AMD EPYC).", "pydefect, finite-size charge corrections, 50 runs: 2 to 3 s each on 4 vCPUs, summing to 2.2 min.", "Its runs, timed or not, include those on the perfect crystal, and the semilocal search for the defect's structures."]}}